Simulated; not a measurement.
{"formula": "GeSi7", "space_group": "P-43m", "property": "point defect", "of": {"defect": "In on Ge's site"}, "method": {"name": "r²SCAN supercell at one k-point, searched from several starting structures in PBEsol, corrected for its size, and set against HSE06's band edges", "program": "VASP 6.6.1, with our DFT code for the band edges and the permittivity, and pydefect 0.10.1 for the correction", "known_error": "Twenty-four acceptors' levels were 0.26 eV from measured ones on average, and mostly too deep; formation energies were 0.5 eV off for Schottky and Frenkel pairs, nearly all in halides, and a like calculation of neutral oxygen vacancies was 0.8 eV off."}, "notes": ["Only the nearest neighbours are listed, so longer bonds may be left out."], "caution": "Some of these results are doubtful; see the notes after them.", "structure": {"cell": {"a": 5.469}, "sites": [["Ge", "1a", 0, 0, 0], ["Si", "3c", 0, 0.5, 0.5], ["Si", "4e", 0.2525, 0.2525, 0.2525]], "relaxed_in": "r²SCAN", "starting_structure": "a calculated one from the Materials Project"}, "values": {"host_band_gap_eV": 0.97, "stable_charges": [0, -1], "transition_levels": [{"charges": "0/-1", "above_valence_band_eV": 0.05, "below_conduction_band_eV": 0.92, "kind": "shallow acceptor"}], "formation_energy_with_fermi_level_at_valence_band_top_eV": {"0": 1.77, "-1": 1.82}, "formation_energy_with_fermi_level_in_mid_gap_eV": 1.33, "growth_for_these_energies": {"favours_the_defect": "most", "chemical_potentials_from_elements_at_0_K_eV": {"In": 0.0, "Ge": 0.0}, "in_equilibrium_with": ["elemental In", "elemental Si"]}}, "ground_state": {"method": "r²SCAN", "program": "our DFT code", "energy_above_hull_meV_per_atom": 4, "magnetic_order": "none"}, "notes_on_the_results": {"notes": ["Charges from +3 to −1 were calculated, in a supercell of 48 atoms whose images lie 9.5 Å apart. There, at one mean-value k-point, away from Γ, VASP relaxed 14 defect structures with PBEsol, and then, with r²SCAN, the best at each charge that the defect held. A relaxation stops, often at its first step in the second functional, once it is predicted to gain under 4 meV more in the first or 8 meV in the second, and that gain is counted. One that runs out of steps may have up to 50 meV left. The size correction (after Kumagai and Oba) uses a static permittivity of 12.0.", "Aligned by the mean electrostatic potential, HSE06's valence-band top lies 0.25 eV below r²SCAN's, and its conduction-band bottom 0.11 eV above r²SCAN's, whose gap is 0.61 eV with the supercell's settings. Unless it is said below, a deep level stays put while those edges move, so its depth changes by that edge's shift.", "The level (0/−1) is shallow: no deeper state of its hole was found by a search that began in PBEsol, and a hydrogen-like model with a calculated band mass of 0.5 free-electron masses binds it by roughly 0.047 eV.", "At a charge of −1, it has 4 Si at 2.51 Å, where Ge had 4 Si at 2.39 Å.", "These energies put the crystal 4 meV per atom above its competing phases of other formulas, which is within the functional's error, so it is taken as level with them, which narrows the chemical potentials' range or fixes them.", "These numbers aren't settled, and are only for information. With the Fermi level at the valence-band top, the formation energy came out at 4.56 eV at a charge of +3.", "With the Fermi level at the valence-band top, the formation energy is 3.03 eV at a charge of +2 and 2.32 eV at +1. By these runs those charges are never stable, and in a larger cell the defect may not keep them.", "The remaining notes are on the crystal's structure and ground state.", "At its size, the gap in r²SCAN is typically 20 to 40% too narrow, by our tests, and can be under half the real one."]}, "run_times": {"this_property": ["Our DFT code, r²SCAN single point (8 atoms, 54 k-points): 7 s on 4 vCPUs (Intel Xeon Platinum 8259CL).", "Our DFT code, HSE06 single point with band energies (8 atoms, 5×5×5 k-mesh, bands at 1 k-point): 12 s on 16 vCPUs (AMD EPYC).", "Our DFT code, r²SCAN single point with band energies (8 atoms, 108 k-points, bands at 4 k-points): 5 s on 4 vCPUs (AMD EPYC).", "Our DFT code, r²SCAN DFPT Γ-point phonons, permittivity and Born charges with their ground state (8 atoms, 256 k-points, further k-points of its own for the field's response): 77 s on 4 vCPUs (Intel Xeon 6975P-C).", "pydefect, finite-size charge corrections, 16 runs: 2 to 3 s each on 4 vCPUs (AMD EPYC), summing to 38 s.", "Its runs, timed or not, include those on the perfect crystal, and any on an element, but not those behind its hull of competing phases."]}}